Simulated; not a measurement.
{"formula": "Na2Mn(SO4)2·2H2O", "space_group": "P2_1/c", "property": "shifts of the vibrations at Γ with pressure", "method": {"name": "harmonic modes at Γ, from force constants by displacements in r²SCAN+U, in cells with 2% less and more volume, with the shape and atoms relaxed, in the same magnetic order", "program": "The DFT code, with our own scripts for the modes and their slopes", "known_error": "We haven't tested a magnet's slopes against measurement, but in 14 insulators without moments, half of 62 measured slopes, all under 10 cm⁻¹ per GPa, were met within 0.4."}, "notes": ["A Grüneisen parameter is −d ln ν/d ln V, and a slope is that times the frequency over the bulk modulus, both at zero pressure and 0 K.", "Under 50 cm⁻¹ neither a Grüneisen parameter nor a slope counts as a value, since a small error in the forces can change them much.", "In our tests, two codes' Grüneisen parameters differed by up to 0.15 for lines above 170 cm⁻¹, and mostly by up to 0.4 for those from 90 to 150, and none under 90 was compared. For a line near 90 cm⁻¹ that pressure softens fast, they were −5.9 and −4.4.", "Polar modes are taken at their transverse frequencies.", "The magnetic order lowers the symmetry, and so splits some lines. Their means are given.", "The cell's angles change too, so the axes' changes needn't add up to the volume's.", "The remaining notes are on the crystal's structure and ground state.", "In our tests on oxides of divalent Mn or Ni, the gap in r²SCAN with a U was mostly too narrow, by up to 1.8 eV.", "r²SCAN+U can choose the wrong magnetic order, or give one to a crystal that really has none."], "structure": {"cell": {"a": 5.768, "b": 12.93, "c": 5.507, "beta": 106.35}, "sites": [["Na", "4e", 0.421, 0.119, 0.7438], ["Mn", "2a", 0, 0, 0], ["H", "4e", 0.0924, 0.2071, -0.0041], ["H", "4e", 0.3195, 0.1571, 0.1842], ["S", "4e", 0.2302, 0.6177, 0.074], ["O", "4e", 0.006, 0.1685, 0.4848], ["O", "4e", 0.1906, 0.1436, 0.0269], ["O", "4e", 0.2368, 0.5421, 0.8702], ["O", "4e", 0.2776, 0.5596, 0.318], ["O", "4e", 0.4277, 0.693, 0.0912]], "relaxed_in": "r²SCAN+U (U = 1.7 eV on Mn)", "starting_structure": "a measured one from the Crystallography Open Database"}, "values": {"highest_mode_slope_cm-1_per_GPa": -23.4, "highest_mode_gruneisen_parameter": -0.31, "least_gruneisen_parameter_of_modes_from_50_cm-1": -0.37, "modes": [{"frequency_cm-1": 42, "symmetry": "Au", "allowed_in": "infrared", "gruneisen_parameter": null, "slope_cm-1_per_GPa": null, "kinetic_energy_and_motion": "O 38%, Na 30%, Mn 18%"}, {"frequency_cm-1": 47, "symmetry": "Au", "allowed_in": "infrared", "gruneisen_parameter": null, "slope_cm-1_per_GPa": null, "kinetic_energy_and_motion": "O 48%, Mn 25%, S 19%; shifts SO₄ groups"}, {"frequency_cm-1": 59, "symmetry": "Bu", "allowed_in": "infrared", "gruneisen_parameter": 8.0, "slope_cm-1_per_GPa": 10.7, "kinetic_energy_and_motion": "Na 50%, O 33%"}, {"frequency_cm-1": 68, "symmetry": "Ag", "allowed_in": "Raman", "gruneisen_parameter": 3.1, "slope_cm-1_per_GPa": 4.7, "kinetic_energy_and_motion": "Na 58%, O 32%"}, {"frequency_cm-1": 70, "symmetry": "Au", "allowed_in": "infrared", "gruneisen_parameter": 4.0, "slope_cm-1_per_GPa": 6.4, "kinetic_energy_and_motion": "Na 43%, O 38%"}, {"frequency_cm-1": 79, "symmetry": "Bg", "allowed_in": "Raman", "gruneisen_parameter": 1.9, "slope_cm-1_per_GPa": 3.4, "kinetic_energy_and_motion": "Na 49%, O 41%"}, {"frequency_cm-1": 86, "symmetry": "Ag", "allowed_in": "Raman", "gruneisen_parameter": 1.6, "slope_cm-1_per_GPa": 3.0, "kinetic_energy_and_motion": "O 61%, S 23%, Na 15%; shifts SO₄ groups"}, {"frequency_cm-1": 91, "symmetry": "Bu", "allowed_in": "infrared", "gruneisen_parameter": 3.8, "slope_cm-1_per_GPa": 7.7, "kinetic_energy_and_motion": "O 53%, Na 26%, S 18%; shifts SO₄ groups"}, {"frequency_cm-1": 103, "symmetry": "Ag", "allowed_in": "Raman", "gruneisen_parameter": 2.5, "slope_cm-1_per_GPa": 5.9, "kinetic_energy_and_motion": "O 68%, Na 29%; turns SO₄ groups"}, {"frequency_cm-1": 103, "symmetry": "Bg", "allowed_in": "Raman", "gruneisen_parameter": 0.9, "slope_cm-1_per_GPa": 2.0, "kinetic_energy_and_motion": "O 65%, S 23%; shifts SO₄ groups"}, {"frequency_cm-1": 107, "symmetry": "Bu", "allowed_in": "infrared", "gruneisen_parameter": 0.7, "slope_cm-1_per_GPa": 1.8, "kinetic_energy_and_motion": "Mn 50%, O 41%"}, {"frequency_cm-1": 110, "symmetry": "Bg", "allowed_in": "Raman", "gruneisen_parameter": 4.7, "slope_cm-1_per_GPa": 11.6, "kinetic_energy_and_motion": "Na 51%, O 45%"}, {"frequency_cm-1": 111, "symmetry": "Ag", "allowed_in": "Raman", "gruneisen_parameter": 3.1, "slope_cm-1_per_GPa": 7.7, "kinetic_energy_and_motion": "O 50%, Na 35%"}, {"frequency_cm-1": 123, "symmetry": "Bg", "allowed_in": "Raman", "gruneisen_parameter": 1.0, "slope_cm-1_per_GPa": 2.9, "kinetic_energy_and_motion": "O 57%, Na 32%"}, {"frequency_cm-1": 129, "symmetry": "Au", "allowed_in": "infrared", "gruneisen_parameter": 1.3, "slope_cm-1_per_GPa": 3.9, "kinetic_energy_and_motion": "O 48%, Na 43%"}, {"frequency_cm-1": 131, "symmetry": "Ag", "allowed_in": "Raman", "gruneisen_parameter": 2.0, "slope_cm-1_per_GPa": 5.8, "kinetic_energy_and_motion": "O 70%, S 26%; shifts SO₄ groups"}, {"frequency_cm-1": 132, "symmetry": "Bu", "allowed_in": "infrared", "gruneisen_parameter": 1.5, "slope_cm-1_per_GPa": 4.5, "kinetic_energy_and_motion": "O 47%, Na 41%"}, {"frequency_cm-1": 134, "symmetry": "Au", "allowed_in": "infrared", "gruneisen_parameter": 1.3, "slope_cm-1_per_GPa": 3.8, "kinetic_energy_and_motion": "Na 46%, O 35%, Mn 18%"}, {"frequency_cm-1": 143, "symmetry": "Au", "allowed_in": "infrared", "gruneisen_parameter": 1.4, "slope_cm-1_per_GPa": 4.5, "kinetic_energy_and_motion": "O 48%, Mn 26%"}, {"frequency_cm-1": 150, "symmetry": "Au", "allowed_in": "infrared", "gruneisen_parameter": 0.9, "slope_cm-1_per_GPa": 3.0, "kinetic_energy_and_motion": "O 46%, Mn 41%"}, {"frequency_cm-1": 151, "symmetry": "Ag", "allowed_in": "Raman", "gruneisen_parameter": 1.4, "slope_cm-1_per_GPa": 4.7, "kinetic_energy_and_motion": "Na 64%, O 33%"}, {"frequency_cm-1": 151, "symmetry": "Bg", "allowed_in": "Raman", "gruneisen_parameter": 1.0, "slope_cm-1_per_GPa": 3.4, "kinetic_energy_and_motion": "O 76%, S 16%"}, {"frequency_cm-1": 153, "symmetry": "Bu", "allowed_in": "infrared", "gruneisen_parameter": 0.8, "slope_cm-1_per_GPa": 2.8, "kinetic_energy_and_motion": "Mn 50%, O 30%"}, {"frequency_cm-1": 158, "symmetry": "Bg", "allowed_in": "Raman", "gruneisen_parameter": 1.8, "slope_cm-1_per_GPa": 6.5, "kinetic_energy_and_motion": "Na 59%, O 31%"}, {"frequency_cm-1": 160, "symmetry": "Bu", "allowed_in": "infrared", "gruneisen_parameter": 1.2, "slope_cm-1_per_GPa": 4.2, "kinetic_energy_and_motion": "O 87%; turns SO₄ groups"}, {"frequency_cm-1": 165, "symmetry": "Bu", "allowed_in": "infrared", "gruneisen_parameter": 0.7, "slope_cm-1_per_GPa": 2.7, "kinetic_energy_and_motion": "O 40%, Na 36%, Mn 21%"}, {"frequency_cm-1": 171, "symmetry": "Au", "allowed_in": "infrared", "gruneisen_parameter": 1.25, "slope_cm-1_per_GPa": 4.8, "kinetic_energy_and_motion": "O 65%, Mn 23%"}, {"frequency_cm-1": 183, "symmetry": "Ag", "allowed_in": "Raman", "gruneisen_parameter": 1.23, "slope_cm-1_per_GPa": 5.0, "kinetic_energy_and_motion": "O 89%; turns SO₄ groups"}, {"frequency_cm-1": 189, "symmetry": "Ag", "allowed_in": "Raman", "gruneisen_parameter": 1.21, "slope_cm-1_per_GPa": 5.1, "kinetic_energy_and_motion": "O 66%, Na 30%"}, {"frequency_cm-1": 189, "symmetry": "Bg", "allowed_in": "Raman", "gruneisen_parameter": 1.66, "slope_cm-1_per_GPa": 7.0, "kinetic_energy_and_motion": "O 56%, Na 37%"}, {"frequency_cm-1": 198, "symmetry": "Au", "allowed_in": "infrared", "gruneisen_parameter": 1.1, "slope_cm-1_per_GPa": 4.9, "kinetic_energy_and_motion": "O 44%, Na 33%, Mn 20%"}, {"frequency_cm-1": 199, "symmetry": "Bg", "allowed_in": "Raman", "gruneisen_parameter": 1.25, "slope_cm-1_per_GPa": 5.6, "kinetic_energy_and_motion": "O 86%; turns SO₄ groups"}, {"frequency_cm-1": 199, "symmetry": "Bu", "allowed_in": "infrared", "gruneisen_parameter": 0.93, "slope_cm-1_per_GPa": 4.2, "kinetic_energy_and_motion": "O 50%, Na 24%, Mn 23%"}, {"frequency_cm-1": 210, "symmetry": "Au", "allowed_in": "infrared", "gruneisen_parameter": 1.51, "slope_cm-1_per_GPa": 7.1, "kinetic_energy_and_motion": "O 48%, Mn 40%"}, {"frequency_cm-1": 215, "symmetry": "Bg", "allowed_in": "Raman", "gruneisen_parameter": 1.44, "slope_cm-1_per_GPa": 7.0, "kinetic_energy_and_motion": "O 84%; turns SO₄ groups"}, {"frequency_cm-1": 222, "symmetry": "Bu", "allowed_in": "infrared", "gruneisen_parameter": 1.19, "slope_cm-1_per_GPa": 6.0, "kinetic_energy_and_motion": "O 54%, Mn 21%, Na 20%"}, {"frequency_cm-1": 224, "symmetry": "Ag", "allowed_in": "Raman", "gruneisen_parameter": 1.17, "slope_cm-1_per_GPa": 5.9, "kinetic_energy_and_motion": "O 75%, Na 17%"}, {"frequency_cm-1": 236, "symmetry": "Au", "allowed_in": "infrared", "gruneisen_parameter": 1.36, "slope_cm-1_per_GPa": 7.2, "kinetic_energy_and_motion": "O 60%, Mn 24%"}, {"frequency_cm-1": 239, "symmetry": "Bu", "allowed_in": "infrared", "gruneisen_parameter": 1.19, "slope_cm-1_per_GPa": 6.4, "kinetic_energy_and_motion": "Mn 44%, O 38%"}, {"frequency_cm-1": 269, "symmetry": "Bu", "allowed_in": "infrared", "gruneisen_parameter": 1.51, "slope_cm-1_per_GPa": 9.2, "kinetic_energy_and_motion": "O 84%; shifts H₂O groups"}, {"frequency_cm-1": 272, "symmetry": "Ag", "allowed_in": "Raman", "gruneisen_parameter": 1.48, "slope_cm-1_per_GPa": 9.1, "kinetic_energy_and_motion": "O 76%; shifts H₂O groups"}, {"frequency_cm-1": 276, "symmetry": "Bg", "allowed_in": "Raman", "gruneisen_parameter": 1.47, "slope_cm-1_per_GPa": 9.2, "kinetic_energy_and_motion": "O 85%; shifts H₂O groups"}, {"frequency_cm-1": 278, "symmetry": "Au", "allowed_in": "infrared", "gruneisen_parameter": 1.44, "slope_cm-1_per_GPa": 9.0, "kinetic_energy_and_motion": "O 84%; shifts H₂O groups"}, {"frequency_cm-1": 285, "symmetry": "Bg", "allowed_in": "Raman", "gruneisen_parameter": 1.59, "slope_cm-1_per_GPa": 10.2, "kinetic_energy_and_motion": "O 57%, Na 39%; shifts H₂O groups"}, {"frequency_cm-1": 286, "symmetry": "Bu", "allowed_in": "infrared", "gruneisen_parameter": 1.49, "slope_cm-1_per_GPa": 9.6, "kinetic_energy_and_motion": "O 54%, Na 37%"}, {"frequency_cm-1": 286, "symmetry": "Ag", "allowed_in": "Raman", "gruneisen_parameter": 1.72, "slope_cm-1_per_GPa": 11.1, "kinetic_energy_and_motion": "O 64%, Na 30%; shifts H₂O groups"}, {"frequency_cm-1": 287, "symmetry": "Au", "allowed_in": "infrared", "gruneisen_parameter": 1.56, "slope_cm-1_per_GPa": 10.1, "kinetic_energy_and_motion": "O 56%, Na 38%; shifts H₂O groups"}, {"frequency_cm-1": 375, "symmetry": "Bg", "allowed_in": "Raman", "gruneisen_parameter": 1.23, "slope_cm-1_per_GPa": 10.4, "kinetic_energy_and_motion": "O 90%; shifts H₂O groups"}, {"frequency_cm-1": 377, "symmetry": "Ag", "allowed_in": "Raman", "gruneisen_parameter": 1.39, "slope_cm-1_per_GPa": 11.7, "kinetic_energy_and_motion": "O 89%; shifts H₂O groups"}, {"frequency_cm-1": 410, "symmetry": "Au", "allowed_in": "infrared", "gruneisen_parameter": 1.02, "slope_cm-1_per_GPa": 9.4, "kinetic_energy_and_motion": "O 77%, Mn 16%; stretches Mn–O"}, {"frequency_cm-1": 427, "symmetry": "Bu", "allowed_in": "infrared", "gruneisen_parameter": 1.35, "slope_cm-1_per_GPa": 12.9, "kinetic_energy_and_motion": "O 70%, Mn 23%; shifts H₂O groups"}, {"frequency_cm-1": 439, "symmetry": "Ag", "allowed_in": "Raman", "gruneisen_parameter": 0.26, "slope_cm-1_per_GPa": 2.6, "kinetic_energy_and_motion": "O 99%; bends SO₄ groups"}, {"frequency_cm-1": 449, "symmetry": "Bu", "allowed_in": "infrared", "gruneisen_parameter": 0.29, "slope_cm-1_per_GPa": 2.9, "kinetic_energy_and_motion": "O 98%; bends SO₄ groups"}, {"frequency_cm-1": 449, "symmetry": "Bg", "allowed_in": "Raman", "gruneisen_parameter": 0.37, "slope_cm-1_per_GPa": 3.8, "kinetic_energy_and_motion": "O 98%; bends SO₄ groups"}, {"frequency_cm-1": 455, "symmetry": "Ag", "allowed_in": "Raman", "gruneisen_parameter": 0.22, "slope_cm-1_per_GPa": 2.3, "kinetic_energy_and_motion": "O 99%; bends SO₄ groups"}, {"frequency_cm-1": 460, "symmetry": "Au", "allowed_in": "infrared", "gruneisen_parameter": 0.3, "slope_cm-1_per_GPa": 3.1, "kinetic_energy_and_motion": "O 97%; bends SO₄ groups"}, {"frequency_cm-1": 462, "symmetry": "Bu", "allowed_in": "infrared", "gruneisen_parameter": 0.2, "slope_cm-1_per_GPa": 2.1, "kinetic_energy_and_motion": "O 98%; bends SO₄ groups"}, {"frequency_cm-1": 462, "symmetry": "Bg", "allowed_in": "Raman", "gruneisen_parameter": 0.41, "slope_cm-1_per_GPa": 4.2, "kinetic_energy_and_motion": "O 98%; bends SO₄ groups"}, {"frequency_cm-1": 474, "symmetry": "Au", "allowed_in": "infrared", "gruneisen_parameter": 0.64, "slope_cm-1_per_GPa": 6.8, "kinetic_energy_and_motion": "O 92%; bends SO₄ groups"}, {"frequency_cm-1": 585, "symmetry": "Ag", "allowed_in": "Raman", "gruneisen_parameter": 0.08, "slope_cm-1_per_GPa": 1.1, "kinetic_energy_and_motion": "O 61%, S 20%, H 19%; bends SO₄ groups"}, {"frequency_cm-1": 585, "symmetry": "Au", "allowed_in": "infrared", "gruneisen_parameter": 0.05, "slope_cm-1_per_GPa": 0.7, "kinetic_energy_and_motion": "O 65%, S 21%; bends SO₄ groups"}, {"frequency_cm-1": 585, "symmetry": "Bu", "allowed_in": "infrared", "gruneisen_parameter": 0.1, "slope_cm-1_per_GPa": 1.3, "kinetic_energy_and_motion": "O 60%, H 20%, S 19%; bends SO₄ groups"}, {"frequency_cm-1": 588, "symmetry": "Bg", "allowed_in": "Raman", "gruneisen_parameter": 0.04, "slope_cm-1_per_GPa": 0.5, "kinetic_energy_and_motion": "O 62%, S 21%, H 17%; bends SO₄ groups"}, {"frequency_cm-1": 599, "symmetry": "Au", "allowed_in": "infrared", "gruneisen_parameter": 0.14, "slope_cm-1_per_GPa": 1.8, "kinetic_energy_and_motion": "O 73%, S 22%; bends SO₄ groups"}, {"frequency_cm-1": 604, "symmetry": "Bu", "allowed_in": "infrared", "gruneisen_parameter": 0.17, "slope_cm-1_per_GPa": 2.3, "kinetic_energy_and_motion": "O 78%, S 20%; bends SO₄ groups"}, {"frequency_cm-1": 610, "symmetry": "Bg", "allowed_in": "Raman", "gruneisen_parameter": 0.18, "slope_cm-1_per_GPa": 2.5, "kinetic_energy_and_motion": "O 80%, S 18%; bends SO₄ groups"}, {"frequency_cm-1": 612, "symmetry": "Ag", "allowed_in": "Raman", "gruneisen_parameter": 0.16, "slope_cm-1_per_GPa": 2.2, "kinetic_energy_and_motion": "O 79%, S 19%; bends SO₄ groups"}, {"frequency_cm-1": 620, "symmetry": "Au", "allowed_in": "infrared", "gruneisen_parameter": 0.12, "slope_cm-1_per_GPa": 1.6, "kinetic_energy_and_motion": "O 75%, S 23%; bends SO₄ groups"}, {"frequency_cm-1": 621, "symmetry": "Bu", "allowed_in": "infrared", "gruneisen_parameter": 0.13, "slope_cm-1_per_GPa": 1.8, "kinetic_energy_and_motion": "O 74%, S 22%; bends SO₄ groups"}, {"frequency_cm-1": 625, "symmetry": "Bg", "allowed_in": "Raman", "gruneisen_parameter": 0.12, "slope_cm-1_per_GPa": 1.6, "kinetic_energy_and_motion": "O 76%, S 21%; bends SO₄ groups"}, {"frequency_cm-1": 626, "symmetry": "Ag", "allowed_in": "Raman", "gruneisen_parameter": 0.14, "slope_cm-1_per_GPa": 2.0, "kinetic_energy_and_motion": "O 74%, S 21%; bends SO₄ groups"}, {"frequency_cm-1": 674, "symmetry": "Ag", "allowed_in": "Raman", "gruneisen_parameter": 0.31, "slope_cm-1_per_GPa": 4.7, "kinetic_energy_and_motion": "H 73%, O 24%; turns H₂O groups"}, {"frequency_cm-1": 674, "symmetry": "Bu", "allowed_in": "infrared", "gruneisen_parameter": 0.3, "slope_cm-1_per_GPa": 4.6, "kinetic_energy_and_motion": "H 73%, O 23%; turns H₂O groups"}, {"frequency_cm-1": 700, "symmetry": "Au", "allowed_in": "infrared", "gruneisen_parameter": 0.22, "slope_cm-1_per_GPa": 3.4, "kinetic_energy_and_motion": "H 77%, O 21%; turns H₂O groups"}, {"frequency_cm-1": 700, "symmetry": "Bg", "allowed_in": "Raman", "gruneisen_parameter": 0.22, "slope_cm-1_per_GPa": 3.4, "kinetic_energy_and_motion": "H 76%, O 22%; turns H₂O groups"}, {"frequency_cm-1": 779, "symmetry": "Ag", "allowed_in": "Raman", "gruneisen_parameter": -0.31, "slope_cm-1_per_GPa": -5.5, "kinetic_energy_and_motion": "H 89%; turns H₂O groups"}, {"frequency_cm-1": 784, "symmetry": "Bu", "allowed_in": "infrared", "gruneisen_parameter": -0.26, "slope_cm-1_per_GPa": -4.6, "kinetic_energy_and_motion": "H 89%; turns H₂O groups"}, {"frequency_cm-1": 789, "symmetry": "Bg", "allowed_in": "Raman", "gruneisen_parameter": -0.35, "slope_cm-1_per_GPa": -6.2, "kinetic_energy_and_motion": "H 95%; turns H₂O groups"}, {"frequency_cm-1": 793, "symmetry": "Au", "allowed_in": "infrared", "gruneisen_parameter": -0.33, "slope_cm-1_per_GPa": -5.8, "kinetic_energy_and_motion": "H 95%; turns H₂O groups"}, {"frequency_cm-1": 835, "symmetry": "Ag", "allowed_in": "Raman", "gruneisen_parameter": 0.33, "slope_cm-1_per_GPa": 6.2, "kinetic_energy_and_motion": "H 96%; turns H₂O groups"}, {"frequency_cm-1": 837, "symmetry": "Bu", "allowed_in": "infrared", "gruneisen_parameter": 0.29, "slope_cm-1_per_GPa": 5.5, "kinetic_energy_and_motion": "H 95%; turns H₂O groups"}, {"frequency_cm-1": 872, "symmetry": "Au", "allowed_in": "infrared", "gruneisen_parameter": 0.52, "slope_cm-1_per_GPa": 10.3, "kinetic_energy_and_motion": "H 94%; turns H₂O groups"}, {"frequency_cm-1": 876, "symmetry": "Bg", "allowed_in": "Raman", "gruneisen_parameter": 0.54, "slope_cm-1_per_GPa": 10.6, "kinetic_energy_and_motion": "H 92%; turns H₂O groups"}, {"frequency_cm-1": 974, "symmetry": "Au", "allowed_in": "infrared", "gruneisen_parameter": 0.22, "slope_cm-1_per_GPa": 4.8, "kinetic_energy_and_motion": "O 98%; stretches S–O symmetrically"}, {"frequency_cm-1": 977, "symmetry": "Bg", "allowed_in": "Raman", "gruneisen_parameter": 0.22, "slope_cm-1_per_GPa": 4.7, "kinetic_energy_and_motion": "O 99%; stretches S–O symmetrically"}, {"frequency_cm-1": 978, "symmetry": "Bu", "allowed_in": "infrared", "gruneisen_parameter": 0.21, "slope_cm-1_per_GPa": 4.7, "kinetic_energy_and_motion": "O 98%; stretches S–O symmetrically"}, {"frequency_cm-1": 978, "symmetry": "Ag", "allowed_in": "Raman", "gruneisen_parameter": 0.22, "slope_cm-1_per_GPa": 4.8, "kinetic_energy_and_motion": "O 99%; stretches S–O symmetrically"}, {"frequency_cm-1": 1038, "symmetry": "Ag", "allowed_in": "Raman", "gruneisen_parameter": 0.34, "slope_cm-1_per_GPa": 7.9, "kinetic_energy_and_motion": "O 54%, S 45%; stretches S–O antisymmetrically"}, {"frequency_cm-1": 1040, "symmetry": "Bg", "allowed_in": "Raman", "gruneisen_parameter": 0.34, "slope_cm-1_per_GPa": 8.0, "kinetic_energy_and_motion": "O 54%, S 45%; stretches S–O antisymmetrically"}, {"frequency_cm-1": 1045, "symmetry": "Au", "allowed_in": "infrared", "gruneisen_parameter": 0.25, "slope_cm-1_per_GPa": 5.9, "kinetic_energy_and_motion": "O 54%, S 45%; stretches S–O antisymmetrically"}, {"frequency_cm-1": 1045, "symmetry": "Bu", "allowed_in": "infrared", "gruneisen_parameter": 0.25, "slope_cm-1_per_GPa": 6.0, "kinetic_energy_and_motion": "O 54%, S 45%; stretches S–O antisymmetrically"}, {"frequency_cm-1": 1079, "symmetry": "Au", "allowed_in": "infrared", "gruneisen_parameter": 0.22, "slope_cm-1_per_GPa": 5.4, "kinetic_energy_and_motion": "O 56%, S 43%; stretches S–O antisymmetrically"}, {"frequency_cm-1": 1118, "symmetry": "Bg", "allowed_in": "Raman", "gruneisen_parameter": 0.22, "slope_cm-1_per_GPa": 5.6, "kinetic_energy_and_motion": "O 53%, S 45%; stretches S–O antisymmetrically"}, {"frequency_cm-1": 1127, "symmetry": "Ag", "allowed_in": "Raman", "gruneisen_parameter": 0.24, "slope_cm-1_per_GPa": 6.0, "kinetic_energy_and_motion": "O 54%, S 45%; stretches S–O antisymmetrically"}, {"frequency_cm-1": 1136, "symmetry": "Bu", "allowed_in": "infrared", "gruneisen_parameter": 0.24, "slope_cm-1_per_GPa": 6.1, "kinetic_energy_and_motion": "O 53%, S 45%; stretches S–O antisymmetrically"}, {"frequency_cm-1": 1156, "symmetry": "Au", "allowed_in": "infrared", "gruneisen_parameter": 0.12, "slope_cm-1_per_GPa": 3.2, "kinetic_energy_and_motion": "O 55%, S 44%; stretches S–O antisymmetrically"}, {"frequency_cm-1": 1171, "symmetry": "Ag", "allowed_in": "Raman", "gruneisen_parameter": 0.11, "slope_cm-1_per_GPa": 2.9, "kinetic_energy_and_motion": "O 54%, S 44%; stretches S–O antisymmetrically"}, {"frequency_cm-1": 1176, "symmetry": "Bg", "allowed_in": "Raman", "gruneisen_parameter": 0.15, "slope_cm-1_per_GPa": 3.9, "kinetic_energy_and_motion": "O 56%, S 43%; stretches S–O antisymmetrically"}, {"frequency_cm-1": 1183, "symmetry": "Bu", "allowed_in": "infrared", "gruneisen_parameter": 0.12, "slope_cm-1_per_GPa": 3.3, "kinetic_energy_and_motion": "O 55%, S 44%; stretches S–O antisymmetrically"}, {"frequency_cm-1": 1689, "symmetry": "Ag", "allowed_in": "Raman", "gruneisen_parameter": 0.03, "slope_cm-1_per_GPa": 1.1, "kinetic_energy_and_motion": "H 94%; bends H₂O groups"}, {"frequency_cm-1": 1689, "symmetry": "Bu", "allowed_in": "infrared", "gruneisen_parameter": 0.03, "slope_cm-1_per_GPa": 1.1, "kinetic_energy_and_motion": "H 93%; bends H₂O groups"}, {"frequency_cm-1": 1695, "symmetry": "Au", "allowed_in": "infrared", "gruneisen_parameter": 0.05, "slope_cm-1_per_GPa": 2.0, "kinetic_energy_and_motion": "H 94%; bends H₂O groups"}, {"frequency_cm-1": 1704, "symmetry": "Bg", "allowed_in": "Raman", "gruneisen_parameter": 0.07, "slope_cm-1_per_GPa": 2.7, "kinetic_energy_and_motion": "H 94%; bends H₂O groups"}, {"frequency_cm-1": 3305, "symmetry": "Ag", "allowed_in": "Raman", "gruneisen_parameter": 0.07, "slope_cm-1_per_GPa": 5.2, "kinetic_energy_and_motion": "H 93%; stretches O–H"}, {"frequency_cm-1": 3306, "symmetry": "Bu", "allowed_in": "infrared", "gruneisen_parameter": 0.07, "slope_cm-1_per_GPa": 5.0, "kinetic_energy_and_motion": "H 93%; stretches O–H"}, {"frequency_cm-1": 3312, "symmetry": "Au", "allowed_in": "infrared", "gruneisen_parameter": 0.14, "slope_cm-1_per_GPa": 10.6, "kinetic_energy_and_motion": "H 94%; stretches O–H"}, {"frequency_cm-1": 3312, "symmetry": "Bg", "allowed_in": "Raman", "gruneisen_parameter": 0.14, "slope_cm-1_per_GPa": 10.5, "kinetic_energy_and_motion": "H 94%; stretches O–H"}, {"frequency_cm-1": 3343, "symmetry": "Ag", "allowed_in": "Raman", "gruneisen_parameter": -0.32, "slope_cm-1_per_GPa": -24.2, "kinetic_energy_and_motion": "H 95%; stretches O–H"}, {"frequency_cm-1": 3343, "symmetry": "Bu", "allowed_in": "infrared", "gruneisen_parameter": -0.32, "slope_cm-1_per_GPa": -24.2, "kinetic_energy_and_motion": "H 95%; stretches O–H"}, {"frequency_cm-1": 3354, "symmetry": "Au", "allowed_in": "infrared", "gruneisen_parameter": -0.37, "slope_cm-1_per_GPa": -27.8, "kinetic_energy_and_motion": "H 94%; stretches O–H"}, {"frequency_cm-1": 3400, "symmetry": "Bg", "allowed_in": "Raman", "gruneisen_parameter": -0.31, "slope_cm-1_per_GPa": -23.4, "kinetic_energy_and_motion": "H 94%; stretches O–H"}], "bulk_modulus_GPa": 44, "percent_change_of_axes_for_1_percent_of_volume": {"a": 0.27, "b": 0.42, "c": 0.28}}, "ground_state": {"method": "r²SCAN+U", "program": "dft", "energy_above_hull_meV_per_atom": 0, "magnetic_order": "antiferromagnetic"}, "notes_on_the_results": {"notes": ["A separate calculation of its harmonic spectrum, by frozen waves, found no imaginary mode at its own wavevectors."]}, "run_times": {"this_property": ["r²SCAN+U relaxation in a fixed cell, 9 runs (76 atoms, 56 k-points, spin-polarised): from 2.1 min (4 steps) to 3.2 min (6 steps) on 16 vCPUs (AMD EPYC), summing to 24 min.", "r²SCAN+U finite-difference Γ-point phonons with their ground state, 3 runs (76 atoms, 12 k-points, spin-polarised): 40 to 66 min each on 16 vCPUs (Intel Xeon), summing to 2.6 h.", "Together these used 48 vCPU-hours."]}}